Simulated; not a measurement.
{"formula": "Y2Pt3ZnAl4", "space_group": "P-4m2", "property": "plasma frequency and Fermi velocity", "method": {"name": "r²SCAN", "program": "The DFT code and BoltzTraP2 26.3.1", "known_error": "In our tests on 28 metals, its plasma frequencies missed the measured ones by 13% in the median and were mostly too high, most of all in the magnets Fe and FeSn, at 1.7 and 2.6 times the measured."}, "notes": ["BoltzTraP2 interpolated the bands from 1768 irreducible k-points. The sums over the Fermi surface are at 300 K, without spin–orbit coupling. The plasma frequency is Drude's, unscreened. All electrons are taken to have one mean free path λ, which isn't calculated. Correlations that make electrons heavier are left out."], "structure": {"cell": {"a": 4.167, "c": 10.556}, "sites": [["Y", "2g", 0, 0.5, 0.2508], ["Pt", "1a", 0, 0, 0], ["Pt", "2g", 0, 0.5, 0.6343], ["Zn", "1b", 0.5, 0.5, 0], ["Al", "1c", 0.5, 0.5, 0.5], ["Al", "1d", 0, 0, 0.5], ["Al", "2g", 0, 0.5, 0.8661]], "relaxed_in": "r²SCAN", "starting_structure": "a calculated one from the Alexandria database"}, "values": {"plasma_frequency_eV": 4.86, "rms_fermi_velocity_1e5_m_per_s": 5.32, "resistivity_times_mean_free_path_1e-16_ohm_m2": 12.0, "lowest_plasma_frequency_eV": 2.99, "highest_plasma_frequency_eV": 5.57, "resistivity_times_mean_free_path_along_best_axis_1e-16_ohm_m2": 9.2, "resistivity_times_mean_free_path_along_worst_axis_1e-16_ohm_m2": 30.3}, "ground_state": {"method": "r²SCAN", "program": "dft", "energy_above_hull_meV_per_atom": 33, "magnetic_order": "none"}, "notes_on_the_results": {"notes": ["The plasma frequency is 5.57 eV in the ab plane and 2.99 along c, with a root mean square of 4.86. On their own k-mesh, these sums have 0.59 states per eV and atom at the Fermi level.", "The resistivity times λ is 9.20 × 10⁻¹⁶ Ω m² in the ab plane and 30.3 along c, with a harmonic mean of 12.0."]}, "run_times": {"this_property": ["r²SCAN single point with band energies (10 atoms, 256 k-points, bands at 50 k-points): 17 s on 4 vCPUs (AMD EPYC).", "r²SCAN single point with band energies, 9 runs (10 atoms, 256 k-points): from 8 s (bands at 126 k-points) to 25 s (bands at 884 k-points) on 16 vCPUs (AMD EPYC), summing to 2.6 min.", "BoltzTraP2, band interpolation and Boltzmann transport, 5 runs (10 atoms, 8 bands): from 5 s (50 irreducible k-points) to 21 s (1,768 irreducible k-points) on 4 vCPUs (Intel Xeon), summing to 45 s.", "Together these used 45 vCPU-minutes."]}}